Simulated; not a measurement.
{"formula": "Y4RuIr", "space_group": "C2/c", "property": "relaxed structure and formation energy", "method": {"name": "r²SCAN", "program": "dft", "known_error": "On alloys and other crystals with few anions or none in our tests, it missed measured formation enthalpies by 0.05 eV per atom and volumes by 1.5% on average. Its competing phases and elements may have used any of our builds. Put on one zero, their energies agreed within 0.13 meV per atom in nine of ten, but about one magnetic run in fifty ended in another state."}, "notes": ["A learned potential took the relaxation's first steps, and DFT finished it. No distortion of lower symmetry was looked for, except any that an order of spins or orbitals brings, so the crystal may be unstable against one.", "The values with spin–orbit coupling rest on a further run, with no atom moved. All the others leave it out.", "The hull is built from a list of measured and predicted phases of these elements, in the same method. Most of those were relaxed by a learned potential and then loosely by DFT, which in a few left the potential's cell as it was.", "In our tests the cohesive energies of 22 transition metals missed by 0.4 eV per atom on average, and a compound carries its elements' errors in proportion.", "The states at the Fermi level are averaged over about 0.1 eV.", "A label such as Y1 counts that element's sites, in the structure's order.", "The formation energy is relative to hcp Y (ferromagnetic in r²SCAN, unlike the real metal; the moments lower that metal by about 40 meV per Y atom), hcp Ru and fcc Ir.", "Our list of phases has no other structure of this formula, so none was compared."], "values": {"formation_energy_eV_per_atom": -0.54, "energy_above_hull_meV_per_atom": 10, "cohesive_energy_eV_per_atom": 5.52, "band_gap_eV": 0.0, "states_at_fermi_level_per_eV_per_atom": 0.63, "unenhanced_sommerfeld_coefficient_mJ_per_K2_per_mol_of_atoms": 1.48, "density_g_per_cm3": 7.14, "volume_Å3_per_atom": 25.14, "magnetic_order": "none", "formation_energy_with_spin_orbit_eV_per_atom": -0.533, "band_gap_with_spin_orbit_eV": 0.0, "states_at_fermi_level_with_spin_orbit_per_eV_per_atom": 0.63, "dimensions_of_bonding": 3, "is_polar": false, "nearest_neighbours_Å": {"Y–Ru": 2.81, "Y–Ir": 2.83}, "neighbours": {"Y1": "2 Ir at 2.91 and 3.04 Å, 2 Ru at 2.93 and 2.97 Å and 8 Y at 3.35 to 3.80 Å", "Y2": "2 Ru at 2.81 and 2.90 Å, 2 Ir at 2.83 and 3.08 Å and 9 Y at 3.35 to 3.74 Å", "Ru": "8 Y at 2.81 to 2.97 Å and 2 Ru at 3.17 Å", "Ir": "8 Y at 2.83 to 3.08 Å"}, "lowest_mixture_of_other_formulas": [{"formula": "Y7Ru3", "space_group": "Pnma", "share_of_atoms": 0.556, "formation_energy_eV_per_atom": -0.326, "structure_is_by_analogy": true}, {"formula": "Y5Ir3", "space_group": "P4/ncc", "share_of_atoms": 0.444, "formation_energy_eV_per_atom": -0.832, "structure_is_from": "the Materials Project"}], "energy_above_that_mixture_meV_per_atom": 10}, "structure": {"cell": {"a": 8.97, "b": 12.962, "c": 6.344, "beta": 125.11}, "sites": [["Y", "8f", 0.1323, 0.1765, 0.0998], ["Y", "8f", 0.196, 0.4374, 0.2641], ["Ru", "4e", 0, 0.0008, 0.25], ["Ir", "4e", 0, 0.6351, 0.25]], "relaxed_in": "r²SCAN", "before_relaxation": {"source": "a calculated one from the Alexandria database", "space_group": "C2/c", "cell": {"a": 8.992, "b": 12.983, "c": 6.34, "beta": 124.72}, "sites": [["Y", "8f", 0.1307, 0.1771, 0.0981], ["Y", "8f", 0.1957, 0.4374, 0.2658], ["Ru", "4e", 0, 0.0001, 0.25], ["Ir", "4e", 0, 0.6352, 0.25]]}}, "notes_on_the_results": {"notes": ["The relaxed crystal is itself among the listed phases, one from Alexandria.", "No lower state came from starting with parallel or opposed spins."]}, "run_times": {"relaxation_and_ground_state": ["The learned potential PET-MAD, first guess at the structure, which DFT may not use (12 atoms): 14 s on 4 vCPUs (AMD EPYC).", "r²SCAN single point, 2 runs (12 atoms): 14 s (120 k-points, light settings) and 27 s (36 k-points, spin-polarised) on 4 vCPUs (AMD EPYC).", "r²SCAN single point, 10 runs (12 atoms): from 13 s to 44 s (both of those: 120 k-points, spin-polarised, light settings) on 16 vCPUs, summing to 3.8 min.", "r²SCAN relaxation (12 atoms, 120 k-points, 6 steps): 17 s on 16 vCPUs (AMD EPYC).", "r²SCAN single point with band energies (12 atoms, 150 k-points, bands at 233 k-points): 17 s on 16 vCPUs (AMD EPYC).", "r²SCAN single point with density of states (12 atoms, 60 k-points, 480-point k-mesh for the density of states): 11 s on 16 vCPUs (AMD EPYC).", "r²SCAN+SOC single point with density of states (12 atoms, 60 k-points, 480-point k-mesh for the density of states): 32 s on 16 vCPUs (AMD EPYC).", "Together these used 85 vCPU-minutes."]}}